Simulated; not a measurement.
{"formula": "Rb2BrCl", "space_group": "R-3m", "property": "spin–orbit splittings at the band edges", "method": {"name": "r²SCAN with spin–orbit coupling", "program": "dft", "known_error": "In our tests on 11 semiconductors with no atom heavier than tellurium, r²SCAN's split-off energies were typically 5% under the measured ones (in Carrier and Wei, arXiv:cond-mat/0403409), while its gaps are usually too narrow, and its spin splittings have had only one test against measurement (Sakano et al., arXiv:1205.3005)."}, "notes": ["The bands, and so the gap, were made self-consistent with spin–orbit coupling, with no atom moved.", "The crystal has an inversion, which with time reversal keeps every level twofold, so no band's spins are split.", "The remaining notes are on the crystal's structure and ground state.", "The gap of a halide in r²SCAN+rVV10 is typically 25 to 35% too narrow, by our tests."], "structure": {"cell": {"a": 4.733, "c": 23.203}, "sites": [["Rb", "6c", 0, 0, 0.2459], ["Br", "3a", 0, 0, 0], ["Cl", "3b", 0, 0, 0.5]], "relaxed_in": "r²SCAN+rVV10", "starting_structure": "a calculated one from the Alexandria database"}, "values": {"r²SCAN_gap_without_the_coupling_eV": 5.12, "r²SCAN_gap_with_the_coupling_eV": 4.97, "valence_top_at": "Γ", "conduction_bottom_at": "Γ", "valence_split_off_energy_eV": 0.41, "valence_spin_splitting_meV": 0, "valence_spin_splitting_coefficient_α_eV_Å": 0, "conduction_spin_splitting_meV": 0, "conduction_spin_splitting_coefficient_α_eV_Å": 0}, "ground_state": {"method": "r²SCAN+rVV10", "program": "dft", "energy_above_hull_meV_per_atom": 7, "magnetic_order": "none"}, "notes_on_the_results": {"notes": ["Without the coupling, the valence edge at Γ has three levels within 149 meV. With it, the second pair of levels there lies 111 meV lower than the first, and the third 486 meV lower. That fits one threefold level which the crystal field has split, with a split-off energy of 411 meV, though the levels' orbitals weren't examined.", "Without the coupling, the conduction edge isn't a threefold level that lies clear of the other bands, so it gets no split-off energy."]}, "run_times": {"this_property": ["r²SCAN single point, 2 runs (4 atoms): 3 s (256 k-points) and 4 s (64 k-points) on 4 vCPUs.", "r²SCAN single point with band energies, 2 runs (4 atoms, 64 k-points): 5 s (bands at 3 k-points) and 8 s (bands at 48 k-points) on 4 vCPUs (Intel Xeon).", "r²SCAN+SOC single point with band energies (4 atoms, 64 k-points, with a search for the band edges over many further k-points): 4 s on 16 vCPUs (AMD EPYC).", "Together these used 2.4 vCPU-minutes."]}}